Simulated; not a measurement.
{"formula": "Fe2As", "space_group": "F-43m", "property": "altermagnetism and spin splitting", "method": {"name": "r²SCAN", "program": "dft", "known_error": "Its classing of a given order agreed with a second analysis for all 137 antiferromagnets in our tests, so it is as sure as the calculated order and structure."}, "notes": ["The remaining notes are on the crystal's structure and ground state.", "r²SCAN puts the magnetic metals Cr, Fe and Co too low in energy beside many of their compounds, so one that has been made can seem unstable, most of all where that element is among its competing phases.", "r²SCAN can give a metal moments that are too large, or that the real one lacks, and can choose the wrong order."], "caution": "The crystal's structure or ground state is in some doubt; see the notes after the results.", "values": {"is_altermagnet": false, "largest_spin_moment_within_a_sphere_μB": 2.81}, "measured": ["Measured on Fe2As (Cu2Sb type, P4/nmm): ordered moment 2.05 μB (for Fe, site M(II)).", "Measured on Fe2As (P4/nmm): ordered moment 1.28 μB (for Fe, 290 K, Fe I site).", "Measured on Fe2As (Cu2Sb type, P4/nmm): ordered moment 1.28 μB (for Fe, site M(I))."], "structure": {"cell": {"a": 5.554}, "sites": [["Fe", "4a", 0, 0, 0], ["Fe", "4c", 0.25, 0.25, 0.25], ["As", "4b", 0.5, 0.5, 0.5]], "relaxed_in": "r²SCAN", "starting_structure": "a calculated one from the Open Quantum Materials Database"}, "ground_state": {"method": "r²SCAN", "program": "dft", "energy_above_hull_meV_per_atom": 125, "magnetic_order": "antiferromagnetic"}, "notes_on_the_results": {"notes": ["In the calculated order, spins are opposed in 1/4 of the Fe1–Fe2 pairs at 2.41 Å. An element's sites are numbered as they come in the structure. The real crystal's pattern can be another.", "It isn't an altermagnet, since a translation takes one spin's atoms to the other's, which makes the two spins' bands the same at every k-point. None of the orders that were searched is one.", "The remaining notes are on the crystal's structure and ground state.", "Another structure of this formula, a measured one (COD 1011298) in space group P4/nmm, lies 83 meV per atom below the crystal.", "In its magnetic order, a distortion strains the crystal by up to 1.4% and shifts atoms by up to 0.06 Å, which is averaged out in the structure that is given."]}}